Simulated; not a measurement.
{"formula": "YAu2ZnGa2", "space_group": "P-3m1", "property": "Mössbauer parameters", "of": {"nucleus": "197Au"}, "method": {"name": "r²SCAN", "program": "dft", "known_error": "Those of linear gold(I) were 11 to 38% too small, and those of square-planar gold(III) up to 1.9 mm/s off, most of all where the measured one is near zero."}, "notes": ["Spin–orbit coupling is left out, which can move the gradients at and beside Au. In our tests it moved some heavy elements' by next to nothing, and Bi's in Bi₂Se₃ by over half.", "The line was fitted to shifts from −1.47 to +2.45 mm/s, so one outside that range may be further off."], "values": {"sites": {"Au": {"isomer_shift_mm_per_s": null, "quadrupole_splitting_mm_per_s": 1.33, "Vzz_1e21_V_per_m2": 12.6, "asymmetry": 0, "Vzz_axis": "along c"}}}, "structure": {"cell": {"a": 4.38, "c": 6.729}, "sites": [["Y", "1a", 0, 0, 0], ["Au", "2d", "1/3", "2/3", 0.2989], ["Zn", "1b", 0, 0, 0.5], ["Ga", "2d", "1/3", "2/3", 0.7265]], "relaxed_in": "r²SCAN", "starting_structure": "a calculated one from the Alexandria database"}, "ground_state": {"method": "r²SCAN", "program": "dft", "energy_above_hull_meV_per_atom": 56, "magnetic_order": "none"}, "notes_on_the_results": {"notes": ["The parameters are for atoms at rest. Velocities are for the γ ray of 77.3 keV. The splitting has the sign of eQVzz, for the ground level's tabulated quadrupole moment Q of +547 mb (Stone, IAEA, INDC(NDS)-0833, 2021).", "At Au the isomer shift comes out as +4.18 mm/s.", "By Löwdin's projections in the DFT code, Au's d orbitals hold 9.59 electrons, and dxy + dx²−y² − (dxz + dyz)/2 − dz² is −0.05, with z along the axis of Vzz. These counts move charge from anions to cations, so they compare only between sites with like neighbours, and to about 0.03 electron. A positive imbalance makes Vzz more positive, but uneven p orbitals, which aren't counted, often outweigh it.", "The isomer shift is against a source in Pt, from the density at the nucleus by a straight line that is fitted to the measured shifts of 12 sites. It misses those by nearly a fifth of their range, so the shift isn't given as a value."]}, "run_times": {"this_property": ["r²SCAN single point with electric field gradients (6 atoms, 3,600 k-points): 38 s on 4 vCPUs (Intel Xeon).", "r²SCAN single point with electric field gradients on a coarser k-mesh as a check (6 atoms, 2,250 k-points): 15 s on 4 vCPUs (Intel Xeon).", "r²SCAN single point (6 atoms, 972 k-points): 20 s on 4 vCPUs (AMD EPYC).", "Together these used 4.9 vCPU-minutes."]}}